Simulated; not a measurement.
{"formula": "KCd(CO3)F", "space_group": "P-6c2", "property": "elastic stiffness", "method": {"name": "r²SCAN, from the stresses under strains of about 1% with the atoms relaxed, at 0 K", "program": "dft", "known_error": "In our tests of r²SCAN on semiconductors and insulators without moments, the bulk modulus was typically 6% from the measured one (167 crystals), and the shear modulus 4%, mostly too high (57)."}, "notes": ["The constants are the independent ones, in Voigt's notation, with x along a and y in the plane of a and b.", "The first three moduli are a polycrystal's, as Hill's means of Reuss's and Voigt's bounds, and they give the sound speeds and the Debye temperature. The hydrostatic bulk modulus is a single crystal's, in the limit of zero pressure. The minimum conductivity is Cahill's estimate of what vibrations alone would carry in the same solid fully disordered, at high temperature, and isn't the crystal's.", "An elastically stable crystal can still have unstable vibrations.", "The remaining notes are on the crystal's structure and ground state.", "The gap in r²SCAN is typically 20 to 30% too narrow, by our tests."], "caution": "The crystal's structure or ground state is in some doubt; see the notes after the results.", "values": {"bulk_modulus_GPa": 50.4, "shear_modulus_GPa": 20.6, "young_modulus_GPa": 54.4, "poisson_ratio": 0.32, "elastically_stable": true, "elastic_constants_GPa": {"C11": 79.5, "C12": 40.9, "C13": 26.8, "C33": 106, "C44": 16.0}, "density_g_per_cm3": 3.78, "hydrostatic_bulk_modulus_GPa": 50.3, "bulk_modulus_bounds_GPa": [50.3, 50.4], "shear_modulus_bounds_GPa": [19.6, 21.6], "universal_anisotropy_index": 0.53, "bulk_over_shear_modulus": 2.44, "young_moduli_along_x_y_z_GPa": [56.7, 56.7, 94.1], "linear_compressibilities_along_x_y_z_per_TPa": [6.99, 6.99, 5.9], "longitudinal_sound_speed_km_per_s": 4.54, "transverse_sound_speed_km_per_s": 2.33, "mean_sound_speed_km_per_s": 2.61, "debye_temperature_K": 319, "minimum_lattice_thermal_conductivity_W_per_m_K": 0.86}, "structure": {"cell": {"a": 5.124, "c": 8.9}, "sites": [["K", "2a", 0, 0, 0], ["Cd", "2d", "1/3", "2/3", 0.25], ["C", "2f", "2/3", "1/3", 0.25], ["O", "6k", 0.3858, 0.1308, 0.25], ["F", "2c", "1/3", "2/3", 0]], "relaxed_in": "r²SCAN", "starting_structure": "a measured one from the Crystallography Open Database"}, "ground_state": {"method": "r²SCAN", "program": "dft", "energy_above_hull_meV_per_atom": 0, "magnetic_order": "none"}, "notes_on_the_results": {"notes": ["The remaining notes are on the crystal's structure and ground state.", "Learned potentials relaxed some other structures of this formula and put them higher, and DFT didn't calculate them, so one may still be lower."]}, "run_times": {"this_property": ["r²SCAN relaxation in a fixed cell for the elastic constants, 3 runs (14 atoms, 144 k-points): from 19 s (2 steps) to 32 s (3 steps) on 4 vCPUs (AMD EPYC), summing to 77 s.", "r²SCAN relaxation in a fixed cell for the elastic constants, 2 runs (14 atoms, 144 k-points): 23 s (5 steps) and 26 s (6 steps) on 16 vCPUs (AMD EPYC).", "Together these used 18 vCPU-minutes."]}}